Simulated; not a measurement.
{"material": "amorphous Si₅₅B₄₅ oxide", "nominal_atomic_percent": {"B": 16.22, "O": 63.96, "Si": 19.82}, "how_its_cells_were_made": "The learned potential PET-MAD-S 1.6 cooled 6 melts of about 99 atoms (starting temperature 4300 to 4500 K) at 120 K/ps, with its pressure corrected to DFT's, to 45% of their starting temperature, and then to 300 K in a few ps. VASP, in r²SCAN+rVV10 without spin, then relaxed each glass's atoms and volume at 0 K. Springs kept the hot anions from pairing. So fast a quench leaves more disorder than a real glass has, and the composition may really crystallise or unmix.", "caution": "Some of these results are doubtful; see the notes after them.", "cell": "Number 4 of 6. One cell's values scatter about the glass's.", "atoms_in_the_cell": {"B": 16, "O": 64, "Si": 20}, "structure": {"method": "A learned potential's quench, last relaxed in r²SCAN+rVV10 by our DFT code.", "cubic_cell_side_angstrom": 11.365, "positions_angstrom": {"B": [[5.63, 7.08, 4.01], [6.67, 3.69, 7.8], [10.24, 5.98, 0.89], [9.23, 8.51, 2.81], [5.48, 2.3, 0.08], [7.82, 5.93, 1.28], [11.12, 10.33, 5.6], [7.96, 10.71, 2.82], [1.99, 0.3, 5.74], [11.08, 5.46, 10.02], [2.4, 4.24, 11.32], [0.59, 8.07, 6.44], [8.56, 2.92, 2.9], [6.15, 0.22, 10.28], [4.95, 9.82, 0.03], [4.94, 8.45, 2.04]], "O": [[0.11, 6.84, 6.77], [4.96, 2.87, 10.31], [0.11, 0.61, 10.09], [6.47, 2.44, 7.26], [2.39, 3.05, 10.64], [8.9, 6.32, 0.64], [11.13, 6.09, 11.24], [7.82, 11.2, 4.08], [2.56, 2.2, 2.6], [8.92, 6.58, 6.12], [2.27, 7.7, 9.49], [5.42, 2.97, 1.26], [4.94, 1.33, 3.29], [0.34, 3.48, 3.17], [5.56, 8.96, 0.92], [0.79, 5.51, 9.18], [11.15, 8.96, 5.78], [5.7, 10.31, 10.36], [4.48, 6.39, 4.17], [9.97, 4.74, 9.71], [8.02, 9.05, 5.64], [6.78, 0.68, 9.16], [2.86, 5.4, 10.73], [7.28, 2.54, 3.11], [5.76, 8.0, 3.02], [1.85, 8.41, 6.88], [5.14, 3.9, 3.71], [7.89, 0.14, 1.72], [7.87, 4.08, 8.31], [9.09, 1.31, 11.0], [9.06, 7.5, 3.7], [3.57, 8.51, 2.18], [9.9, 10.95, 5.61], [4.95, 0.27, 7.31], [10.9, 5.43, 4.73], [3.4, 9.83, 8.47], [9.09, 3.96, 3.6], [2.61, 4.64, 3.66], [6.67, 6.9, 4.88], [3.64, 10.19, 0.19], [3.83, 4.48, 5.91], [3.05, 11.0, 2.65], [8.22, 9.39, 2.63], [10.47, 11.26, 1.52], [5.66, 4.61, 7.81], [1.27, 9.66, 1.33], [10.71, 9.49, 10.96], [2.26, 0.32, 7.08], [3.4, 0.92, 9.38], [0.73, 9.68, 8.74], [9.38, 2.27, 2.02], [10.19, 4.51, 7.1], [6.82, 5.54, 1.85], [5.97, 1.03, 0.01], [7.51, 0.09, 6.66], [3.46, 3.18, 8.16], [9.66, 10.97, 8.95], [2.87, 0.92, 4.91], [10.4, 8.62, 2.1], [3.27, 5.77, 8.12], [9.84, 2.34, 8.63], [1.88, 4.31, 1.2], [0.86, 11.07, 5.28], [10.61, 5.58, 2.11]], "Si": [[2.31, 6.09, 9.38], [3.53, 0.02, 8.04], [9.46, 3.91, 8.41], [9.22, 0.89, 1.19], [6.44, 0.85, 7.58], [2.1, 8.89, 8.41], [4.08, 4.52, 7.48], [8.15, 7.54, 5.07], [3.35, 1.02, 3.37], [3.53, 2.51, 9.62], [1.86, 3.64, 2.66], [9.95, 1.1, 9.63], [5.72, 2.69, 2.83], [2.84, 9.83, 1.57], [11.05, 10.42, 9.68], [10.57, 4.6, 3.4], [8.31, 10.63, 5.53], [10.35, 5.83, 6.18], [11.05, 9.78, 1.15], [4.03, 4.86, 4.37]]}}, "density": {"method": "The volume that VASP's r²SCAN+rVV10 gave after the learned potential's quench.", "known_error": "It was 4% from the measured density (root mean square) in 45 oxide glasses and dense films.", "g_per_cm3": 1.99}, "thermal_conductivity": {"method": "Calculated by the harmonic theory of Allen and Feldman, in r²SCAN+rVV10 without spin, by our plane-wave PAW DFT code. That relaxed the cell's atoms again at its volume, to 0.003 eV/Å, and found its force constants by perturbation theory, at 500 eV and Γ. They were interpolated to 4×4×4 wavevectors, with the long-ranged forces of the Born charges. A mode's diffusivity sums its couplings to the others by the heat flux, and we gave that sum's delta function a Gaussian's standard deviation of 1.7 meV, which is four spacings of the lower half of the modes. The modes have Bose–Einstein statistics, and the structure is frozen at every temperature. Anharmonicity, the long free paths of sound waves, any electrons' heat and a film's interfaces are left out.", "known_error": "It usually reads low, and it failed its check on films. For about 55 bulk oxide glasses at room temperature, it gave a median 0.8 of the measured value, and 0.65 to 1.1 for eight in ten. About a quarter of those were measured as diffusivities, which we multiplied by our own heat capacities. For 19 oxide and nitride films the median was 0.8 too, but that range was 0.5 to 1.6, and it predicted the changes between one laboratory's films no better than assuming none. In–Zn and In–Ga–Zn oxides read 0.45 to 0.75, and no oxide of Hf or Zr could be checked. Other temperatures are nearly unchecked, and the cold values can be much lower still, as Si₃N₄'s was at 100 K.", "at_300_k_w_per_m_k": 0.734, "along_x_y_and_z_at_300_k_w_per_m_k": [0.756, 0.679, 0.768], "by_temperature_w_per_m_k": {"100 K": 0.38, "150 K": 0.509, "200 K": 0.605, "250 K": 0.677, "300 K": 0.734, "400 K": 0.817, "500 K": 0.873, "600 K": 0.912}}, "dielectric_response": {"method": "Perturbation theory in r²SCAN+rVV10 by our DFT code, on a shifted 2×2×2 mesh, with the ions' part from the harmonic modes at Γ. One soft mode can dominate that part in a cell.", "known_error": "These weren't themselves checked against measurements. In 356 oxide cells both constants were a median 2% above those of a method in VASP, whose static constant erred by about 25% against measured oxides. That one was 1.6 to 1.8 times too high for five of nine films with much La or Zr, and only 0.4 to 0.6 of the four highest measured constants, those of Nb₂O₅, SrTa₂O₆, LaLuO₃ and a bismuth borate.", "electronic_dielectric_constant": 2.08, "static_dielectric_constant": 3.51, "mean_born_charges_e": {"B": 2.15, "O": -1.55, "Si": 3.24}}, "notes_on_the_results": {"caution": ["In this cell, as last relaxed in r²SCAN+rVV10 by our DFT code, boron has only two neighbours within 2 Å at 1 of 16 sites. The learned potential's fast quench often leaves such atoms, which a real glass needn't have. In r²SCAN+rVV10, cells with them typically have a harmonic mode at 1,800 to 2,100 cm⁻¹, which cells without them lack."]}, "run_times": ["r²SCAN+rVV10 relaxation, perturbation theory with a field and Allen–Feldman sums in our DFT code (100 atoms): 392 s on 16 vCPUs (AMD EPYC)."]}